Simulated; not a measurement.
{"formula": "Zr2Ta3Ge4", "space_group": "P2_1/c", "property": "relaxed structure and formation energy", "method": {"name": "r²SCAN", "program": "dft", "known_error": "On alloys and other crystals with few anions or none in our tests, it missed measured formation enthalpies by 0.05 eV per atom and volumes by 1.5% on average. Its competing phases and elements may have used any of our builds. Put on one zero, their energies agreed within 0.13 meV per atom in nine of ten, but about one magnetic run in fifty ended in another state."}, "notes": ["A learned potential took the relaxation's first steps, and DFT finished it. No distortion of lower symmetry was looked for, except any that an order of spins or orbitals brings, so the crystal may be unstable against one.", "The values with spin–orbit coupling rest on a further run, with no atom moved. All the others leave it out.", "The hull is built from a list of measured and predicted phases of these elements, in the same method. Most of those were relaxed by a learned potential and then loosely by DFT, which in a few left the potential's cell as it was.", "In our tests the cohesive energies of 22 transition metals missed by 0.4 eV per atom on average, and a compound carries its elements' errors in proportion.", "The states at the Fermi level are averaged over about 0.1 eV.", "A label such as Ta1 counts that element's sites, in the structure's order.", "The formation energy is relative to ω-Zr (lower in r²SCAN than its usual form), bcc Ta and diamond Ge.", "Our list of phases has no other structure of this formula, so none was compared."], "structure": {"cell": {"a": 6.974, "b": 6.968, "c": 6.855, "beta": 109.94}, "sites": [["Zr", "4e", 0.3143, 0.17, 0.4473], ["Ta", "2a", 0, 0, 0], ["Ta", "4e", 0.249, 0.6733, 0.2557], ["Ge", "4e", 0.0111, 0.1318, 0.6345], ["Ge", "4e", 0.4206, 0.5353, 0.6525]], "relaxed_in": "r²SCAN", "before_relaxation": {"source": "a calculated one from the Alexandria database", "space_group": "P2_1/c", "cell": {"a": 7.021, "b": 7.009, "c": 6.89, "beta": 109.97}, "sites": [["Zr", "4e", 0.3143, 0.1697, 0.4482], ["Ta", "2a", 0, 0, 0], ["Ta", "4e", 0.2492, 0.6729, 0.2559], ["Ge", "4e", 0.0119, 0.1327, 0.6354], ["Ge", "4e", 0.4202, 0.535, 0.6529]]}}, "values": {"formation_energy_eV_per_atom": -0.677, "energy_above_hull_meV_per_atom": 0, "cohesive_energy_eV_per_atom": 6.32, "band_gap_eV": 0.0, "states_at_fermi_level_per_eV_per_atom": 0.33, "unenhanced_sommerfeld_coefficient_mJ_per_K2_per_mol_of_atoms": 0.78, "density_g_per_cm3": 10.77, "volume_Å3_per_atom": 17.4, "magnetic_order": "none", "formation_energy_with_spin_orbit_eV_per_atom": -0.68, "band_gap_with_spin_orbit_eV": 0.0, "states_at_fermi_level_with_spin_orbit_per_eV_per_atom": 0.34, "dimensions_of_bonding": 3, "is_polar": false, "nearest_neighbours_Å": {"Ge–Ge": 2.57, "Ta–Ge": 2.58, "Zr–Ge": 2.77}, "neighbours": {"Zr": "7 Ge at 2.77 to 3.00 Å, 8 Ta at 3.22 to 3.76 Å and 3 Zr (1 at 3.40 and 2 at 3.60 Å)", "Ta1": "6 Ge (2 at 2.69, 2 at 2.72 and 2 at 2.77 Å), 4 Ta (2 at 3.03 and 2 at 3.04 Å) and 4 Zr (2 at 3.28 and 2 at 3.32 Å)", "Ta2": "6 Ge at 2.58 to 2.75 Å, 4 Ta (1 at 3.03, 1 at 3.04 and 2 at 3.59 Å) and 6 Zr at 3.22 to 3.76 Å", "Ge1": "1 Ge at 2.57 Å, 5 Ta at 2.58 to 2.72 Å and 3 Zr (1 at 2.81, 1 at 2.84 and 1 at 3.00 Å)", "Ge2": "4 Ta at 2.58 to 2.77 Å, 1 Ge at 2.72 Å and 4 Zr at 2.77 to 2.99 Å"}, "lowest_mixture_of_other_formulas": [{"formula": "Ta5Ge3", "space_group": "I4/mcm", "share_of_atoms": 0.464, "formation_energy_eV_per_atom": -0.418, "structure_is_from": "our own calculations"}, {"formula": "Zr4TaGe4", "space_group": "P4_12_12", "share_of_atoms": 0.391, "formation_energy_eV_per_atom": -0.865, "structure_is_from": "OQMD"}, {"formula": "ZrGe2", "space_group": "Cmcm", "share_of_atoms": 0.145, "formation_energy_eV_per_atom": -0.625, "structure_is_from": "the Materials Project"}], "energy_above_that_mixture_meV_per_atom": -54}, "notes_on_the_results": {"notes": ["The relaxed crystal is itself among the listed phases, one from Alexandria.", "No lower state came from starting with parallel or opposed spins."]}, "run_times": {"relaxation_and_ground_state": ["The learned potential PET-MAD, first guess at the structure, which DFT may not use (18 atoms): 14 s on 4 vCPUs (AMD EPYC).", "r²SCAN single point, 11 runs: from 13 s (18 atoms, 5×5×5 k-mesh, light settings) to 5.0 min (18 atoms, 5×5×5 k-mesh, spin-polarised, light settings) on 4 vCPUs, summing to 17 min.", "r²SCAN single point, 2 runs (spin-polarised, light settings): 8 s (18 atoms, 5×5×5 k-mesh) and 55 s (36 atoms, 75 k-points) on 16 vCPUs (AMD EPYC).", "r²SCAN relaxation (18 atoms, 150 k-points, 5 steps): 23 s on 16 vCPUs (AMD EPYC).", "r²SCAN single point with band energies (18 atoms, 144 k-points, bands at 234 k-points): 76 s on 4 vCPUs (AMD EPYC 9R45).", "r²SCAN single point with density of states (18 atoms, 72 k-points, 576-point k-mesh for the density of states): 83 s on 4 vCPUs (Intel Xeon Platinum 8488C).", "r²SCAN+SOC single point with density of states (18 atoms, 72 k-points, 576-point k-mesh for the density of states): 6 s on one H100 GPU.", "Together these used 1.7 vCPU-hours and 6 s of an H100."]}}